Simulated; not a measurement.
{"formula": "AgCuZnSiTe4", "space_group": "I-4", "property": "surface energy and band edges", "of": {"face": "(0 0 1)", "terminations": ["Ag (out of AgCu), with 2 Te at 1.54 Å beneath it as cut", "Cu (out of AgCu), with 2 Te at 1.54 Å beneath it as cut"]}, "method": {"name": "r²SCAN+rVV10 on a slab, with HSE06 for the band edges that are marked so", "program": "dft", "known_error": "In our tests on ten faces, ionisation energies were on average 0.4 eV off in HSE06 and 0.8 in r²SCAN, and up to 1.1 and 1.7 too low (MgO), and seven faces' affinities 0.3 and 0.4 eV off on average, and up to 0.9 and 1.2; the surface energy is untested."}, "notes": ["The cut shares one plane's atoms unevenly between the two sides, and a face that ends in a whole plane can have very different values.", "The cut breaks 5.5 Ag–Te (2.72 Å) and 5.5 Cu–Te (2.55 Å) bonds per nm², for the two new faces together.", "The slab's two sides differ, so its energy and stress are their means, and any pair of numbers is in the order of the terminations.", "The slab is bare and stoichiometric. A learned potential (PET-OMat) chose its cut and starting positions, from which r²SCAN+rVV10 relaxed it, with its middle held. A reconstruction may have been missed.", "The remaining notes are on the crystal's structure and ground state.", "The ground state's two gaps alone don't show whether spin–orbit coupling has inverted the bands.", "r²SCAN+rVV10 puts Cu's and Ag's filled d levels too high, so such a compound's gap is typically 0.6 to 1.1 eV too narrow, and can close.", "With spin–orbit coupling a gap in r²SCAN+rVV10 is usually too narrow, unless the bands are inverted, so it needn't be nearer the real one than the gap without."], "caution": "Some of these results are doubtful; see the notes after them.", "values": {"mean_surface_energy_J_per_m2": 0.46, "ionisation_energy_eV": [4.41, 4.59], "electron_affinity_eV": [3.95, 4.12], "ionisation_energy_hse06_eV": [4.68, 4.86], "electron_affinity_hse06_eV": [3.69, 3.88], "mean_tensile_surface_stress_averaged_over_directions_N_per_m": 0.1, "outer_atoms_move_out_from_slab_middle_A": [{"Ag": -1.04}, {"Cu": -1.28}]}, "structure": {"cell": {"a": 6.038, "c": 12.176}, "sites": [["Ag", "2a", 0, 0, 0], ["Cu", "2b", 0, 0, 0.5], ["Zn", "2c", 0, 0.5, 0.25], ["Si", "2d", 0, 0.5, 0.75], ["Te", "8g", 0.228, 0.2461, 0.6266]], "relaxed_in": "r²SCAN+rVV10", "starting_structure": "a calculated one from the Open Quantum Materials Database", "slab": {"atoms": 32, "thickness_A": 24.4, "surface_cell": {"a": 6.04, "b": 6.04, "gamma": 90.0}}}, "ground_state": {"method": "r²SCAN+rVV10", "program": "dft", "energy_above_hull_meV_per_atom": 28, "magnetic_order": "none"}, "notes_on_the_results": {"notes": ["Relaxing moves Cu atoms by up to 1.3 Å, so the values are of a face that has rearranged, and may no longer end as it was cut.", "The values leave out spin–orbit coupling, which takes the crystal's gap from 0.46 to 0.29 eV, and can move both band edges. If it inverts the bands, the real face may have states that cross the gap."]}, "run_times": {"this_property": ["The learned potential PET-OMat, first guess at the structure, which DFT may not use (8 atoms): 13 s on 4 vCPUs (AMD EPYC).", "The learned potential PET-OMat, screening and relaxations of candidate slabs, 3 runs (at most 128 atoms): from 53 s (1 face) to 3.4 min (14 faces) on 16 vCPUs, summing to 5.2 min.", "r²SCAN+rVV10 single point, 20 runs: from 21 s (24 atoms, 9 k-points, cell with vacuum) to 5.2 min (64 atoms, 40 k-points, cell with vacuum) on 16 vCPUs (AMD EPYC), summing to 32 min.", "r²SCAN+rVV10 single point, 7 runs: from 19 s (8 atoms, 150 k-points) to 2.2 min (16 atoms, 84 k-points) on 4 vCPUs, summing to 5.3 min.", "r²SCAN+rVV10 relaxation in a fixed cell (24 atoms, 16 k-points, cell with vacuum, 4 steps): 78 s on 4 vCPUs (Intel Xeon 6975P-C).", "r²SCAN+rVV10 relaxation in a fixed cell, 7 runs (cell with vacuum): from 44 s (32 atoms, 16 k-points, 5 steps) to 6.9 min (80 atoms, 6 k-points, 12 steps) on 16 vCPUs (AMD EPYC), summing to 15 min.", "r²SCAN+rVV10 single point with band energies, 4 runs (cell with vacuum): from 74 s (32 atoms, 25 k-points, bands at 20 k-points) to 5.4 min (80 atoms, 12 k-points, bands at 14 k-points) on 16 vCPUs (AMD EPYC), summing to 12 min.", "r²SCAN+rVV10 single point with band energies (8 atoms, 75 k-points, bands at 1 k-point): 10 s on 4 vCPUs (AMD EPYC).", "HSE06 single point with band energies (8 atoms, 75 k-points, bands at 2 k-points): 28 s on 16 vCPUs (AMD EPYC).", "HSE06 single point, 3 runs: from 58 s (8 atoms, 75 k-points) to 12 min (24 atoms, 9 k-points, cell with vacuum) on 16 vCPUs, summing to 23 min.", "HSE06 single point, 2 runs (48 atoms, cell with vacuum): 38 min (6 k-points) and 49 min (4 k-points) on 32 vCPUs (AMD EPYC).", "Together these used 70 vCPU-hours.", "These runs were for 5 cuts of its faces together."]}}